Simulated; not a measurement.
{"formula": "Au3NbTe2Se2", "space_group": "Cmm2", "property": "orbital make-up of the electronic states", "method": {"name": "r²SCAN+rVV10, with Löwdin's projections of the states", "program": "our DFT code", "known_error": "In our tests on 61 crystals, our DFT code and VASP agreed within 0.05 eV on a centre and 1 point on a share nine times in ten, but another choice of orbitals often changes a share by 10 to 60% of itself, and typically moves a centre by 0.1 eV, or by 0.3 for an early metal's d and 0.7 for a metal's p."}, "notes": ["Our DFT code projects the states on free atoms' orbitals, made orthogonal by Löwdin's method, and our own script averages over energy, so counts and shares are approximate.", "A shell's centre is the mean energy of the middle 80% of its filled states, over all its element's atoms, and its marks are the means around their 10% and 90% points. Its count includes its share of the bonds, so a formally empty shell has one too.", "Energies are from the valence-band top, and states are counted down to −12 eV, or −17 for Nb 4d, Te 5s, Te 5p and Se 4p. A shell may have gaps between its marks, so its centre is a mean and needn't be a level. Weight in a distant band can pull a mark far out, and the centre too.", "The shares of the highest filled and the lowest empty state are means over any states that are degenerate with them. Those within 0.3 eV can differ, since a flatter band nearby can outweigh that state.", "The rest of the states lies in shells that aren't named, such as most elements' outer s, or in no orbital, as between the atoms. At the lowest empty state it is so large that the named shells are a poor description. Most metals' empty p shells aren't projected on, so their neighbours' counts and shares take in part of that weight.", "These states are calculated without spin–orbit coupling, which would split Au 5d, Se 4p and Te 5p.", "The remaining notes are on the crystal's structure and ground state.", "Without spin–orbit coupling, a narrow gap in r²SCAN+rVV10 of a compound of Sb, Te, Hg or Tl can be too wide as well as too narrow."], "values": {"filled_shells": {"Au 5d": {"electrons_per_atom": 9.6, "centre_eV": -4.43, "lower_mark_eV": -5.7, "upper_mark_eV": -2.1}, "Nb 4d": {"electrons_per_atom": 4.2, "centre_eV": -3.03, "lower_mark_eV": -7.5, "upper_mark_eV": -1.0}, "Te 5s": {"electrons_per_atom": 1.8, "centre_eV": -11.69, "lower_mark_eV": -12.2, "upper_mark_eV": -6.1}, "Te 5p": {"electrons_per_atom": 4.3, "centre_eV": -3.31, "lower_mark_eV": -5.9, "upper_mark_eV": -0.8}, "Se 4p": {"electrons_per_atom": 4.5, "centre_eV": -3.76, "lower_mark_eV": -6.1, "upper_mark_eV": -1.0}}, "shares_within_0.3_eV_of_the_valence_band_top_percent": {"Te 5p": 43, "Se 4p": 27, "Au 5d": 24, "Nb 4d": 1, "the rest": 5}, "shares_within_0.3_eV_of_the_conduction_band_bottom_percent": {"Nb 4d": 44, "Te 5p": 17, "Se 4p": 9, "Au 5d": 6, "Te 5s": 3, "the rest": 21}, "shares_of_the_highest_filled_state_percent": {"Te 5p": 55, "Au 5d": 23, "Se 4p": 18, "the rest": 4}, "shares_of_the_lowest_empty_state_percent": {"Te 5p": 13, "Te 5s": 12, "Se 4p": 5, "Au 5d": 2, "the rest": 68}}, "structure": {"cell": {"a": 8.468, "b": 8.817, "c": 6.085}, "sites": [["Au", "2a", 0, 0, 0], ["Au", "4c", 0.25, 0.25, 0.4862], ["Nb", "2a", 0, 0, 0.495], ["Te", "4d", 0.2668, 0, 0.2345], ["Se", "4e", 0, 0.2304, 0.7309]], "relaxed_in": "r²SCAN+rVV10", "starting_structure": "a calculated one from the Open Quantum Materials Database"}, "ground_state": {"method": "r²SCAN+rVV10", "program": "our DFT code", "energy_above_hull_meV_per_atom": 129, "magnetic_order": "none"}, "run_times": {"this_property": ["Our DFT code, r²SCAN+rVV10 single point with density of states (8 atoms, 4×4×4 k-mesh, 9×9×9 k-mesh for the density of states): 30 s on 16 vCPUs (AMD EPYC)."]}}